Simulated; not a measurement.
{"pair": "S–Ag", "atomic_numbers": [16, 47], "series": ["Short-range repulsion between S and another atom", "Short-range repulsion between Ag and another atom"], "about": "The energy of two neutral atoms as they're pushed together, over that of the separate atoms in the same method. It sets how an ion scatters and slows in plasma etching, sputtering and implantation. Each value is that of the lowest electronic state found with the nuclei at rest. A real collision can be too fast to stay in that state, and can eject electrons, and in a solid the neighbours change the last few eV.", "method": "All-electron calculations in PySCF, spin-unrestricted, with scalar relativity (spin-free X2C), Gaussian nuclei, density fitting and no spin–orbit coupling. The basis is Dyall's uncontracted all-electron triple-zeta one, to which we added even-tempered diffuse functions, and d and f functions in its gaps. It has no counterpoise correction. Of the functionals, r²SCAN is the main one, and only ωB97M-V has a term for dispersion.", "search": "At each distance r²SCAN searched the spins and the numbers of filled σ, π, δ and φ orbitals, in the like double-zeta basis, with real orbitals and the symmetry C2v. It moved one electron at a time, tried the neighbouring distances' configurations and orbitals, and tried opposite spins on the two atoms. The other methods ranked up to twelve of its configurations within 2 eV of its lowest, in that basis. Its own lowest few and each of theirs were then run in the triple-zeta basis, where each method gives its lowest. They all start from r²SCAN's orbitals, so they can miss a state that it puts higher or lacks, as where Hartree–Fock would part the two spins further, or slide into another of the same symmetry. No solution's stability was tested, so one may be a saddle point, and too high. For each free atom, up to eight within 2 eV were run in every method. A d-block atom was also run from every high-spin filling of its s and d orbitals, and of their hybrids. Under about 100 eV, Hartree–Fock then made a like search of its own for the pair, and gives the lower of its two results. MP2 and CCSD(T) weren't run on that search's states.", "correlated_methods": "CCSD(T) is unrestricted MP2 in the triple-zeta basis, plus the difference between CCSD(T) and MP2 in the double-zeta one, without its highest empty orbitals. For the pair it's the lowest over the configurations that are lowest in r²SCAN, ωB97M-V or MP2. A run with an amplitude over 0.6 has broken down, and isn't counted, for the pair or for an atom. CCSD(T) also needs the same Hartree–Fock determinant in both bases. So under 100 eV it isn't given where a jump in the difference between their MP2 correlation energies suggests otherwise, as at about 0.2% of points. MP2 and CCSD(T) correlate the outer 33 of the 63 electrons, and are given only at distances where a gap still lies between those and the rest. In MP2 tests of four heavy pairs that freeze shallow shells, that raised the repulsion by up to 4% at 20 to 110 eV, and by up to 16% at a few eV.", "formulas": "ZBL, Kr–C and Molière aren't calculations of this pair. They're the general screened Coulomb formulas that simulators of sputtering and implantation use, with the last two on Firsov's screening length, as in SDTrimSP's manual (Mutzke et al., report IPP 2019-02).", "numerical_checks": "A sample of 89 pairs was searched again, about twice as widely. Atoms with open d shells are the hardest to search, and there is one such atom in 39 of those pairs, and two in 14. Of the sample's 1845 distances, the second search was over 0.05 eV lower at 5 (at worst by 0.08 eV, for Mg–La at 2.2 Å, or 4% of its energy of 2.11 eV), and the first at 4 (at worst by 0.12 eV, for Br–Zr at 2 Å, or 7.1% of its energy of -1.67 eV). At 24 test geometries of 12 pairs, a much finer grid, exact integrals on the same density, and dropping fewer nearly dependent functions each moved r²SCAN's repulsion by at most 0.004 eV, and at most 0.7%.", "lab_check": "This sort of pair hasn't been checked against measurements, which we have only for pairs of noble gases. Pairs of noble gases missed our check against 26 curves of 14 pairs, which were fitted to the scattering of fast beams between 1954 and 1974, and mostly come from one review (Leonas, Sov. Phys. Usp. 15, 266 (1973)). At the middles of those curves, from 0.4 to 78 eV, r²SCAN's closest approach is off by a mean 5.4% (the mark was 5%, the signed mean is +3.7% and the worst 13%), CCSD(T)'s by 5.4% and the ZBL formula's by 9.7%. In its changes between pairs, of a mean 0.61 Å, r²SCAN is off by 21% (the mark was a third), with the right sign in 219 of the 222 over 0.1 Å.", "free_atoms_in_r²SCAN": {"S": {"spin": 2, "highest_filled_level_eV": -6.39}, "Ag": {"spin": 1, "highest_filled_level_eV": -4.94}}, "energies_eV": [{"distance_Å": 0.25, "r²SCAN": 8055.1, "LDA": 8035.4, "PBE0": 8051.7, "ωB97M-V": 8055.8, "Hartree–Fock": 8066.0, "MP2": 8059.6, "CCSD(T)": 8060.4, "ZBL": 8090.9, "Kr–C": 7971.9, "Molière": 7947.5}, {"distance_Å": 0.3, "r²SCAN": 5354.6, "LDA": 5337.5, "PBE0": 5352.0, "ωB97M-V": 5355.8, "Hartree–Fock": 5366.4, "MP2": 5359.1, "CCSD(T)": 5360.3, "ZBL": 5265.6, "Kr–C": 5225.6, "Molière": 5384.8}, {"distance_Å": 0.35, "r²SCAN": 3714.7, "LDA": 3700.8, "PBE0": 3712.7, "ωB97M-V": 3715.5, "Hartree–Fock": 3724.3, "MP2": 3718.3, "CCSD(T)": 3719.0, "ZBL": 3575.4, "Kr–C": 3566.3, "Molière": 3818.8}, {"distance_Å": 0.4, "r²SCAN": 2597.1, "LDA": 2586.2, "PBE0": 2595.4, "ωB97M-V": 2597.4, "Hartree–Fock": 2603.3, "MP2": 2597.9, "CCSD(T)": 2598.7, "ZBL": 2509.8, "Kr–C": 2509.8, "Molière": 2797.1}, {"distance_Å": 0.45, "r²SCAN": 1862.1, "LDA": 1852.9, "PBE0": 1861.1, "ωB97M-V": 1862.6, "Hartree–Fock": 1867.8, "MP2": 1862.3, "CCSD(T)": 1863.3, "ZBL": 1809.4, "Kr–C": 1810.2, "Molière": 2097.1}, {"distance_Å": 0.5, "r²SCAN": 1371.8, "LDA": 1363.6, "PBE0": 1371.0, "ωB97M-V": 1372.3, "Hartree–Fock": 1377.3, "MP2": 1371.9, "CCSD(T)": 1372.9, "ZBL": 1333.4, "Kr–C": 1332.5, "Molière": 1599.8}, {"distance_Å": 0.6, "r²SCAN": 793.5, "LDA": 786.8, "PBE0": 793.0, "ωB97M-V": 794.1, "Hartree–Fock": 798.6, "MP2": 793.8, "CCSD(T)": 794.5, "ZBL": 762.4, "Kr–C": 758.5, "Molière": 965.7}, {"distance_Å": 0.7, "r²SCAN": 483.1, "LDA": 477.9, "PBE0": 482.9, "ωB97M-V": 483.8, "Hartree–Fock": 488.0, "MP2": 483.1, "CCSD(T)": 484.0, "ZBL": 459.3, "Kr–C": 454.6, "Molière": 602.7}, {"distance_Å": 0.8, "r²SCAN": 289.9, "LDA": 285.8, "PBE0": 289.9, "ωB97M-V": 290.5, "Hartree–Fock": 294.1, "MP2": 289.6, "CCSD(T)": 290.4, "ZBL": 287.6, "Kr–C": 283.2, "Molière": 384.7}, {"distance_Å": 0.9, "r²SCAN": 173.5, "LDA": 170.4, "PBE0": 173.6, "ωB97M-V": 174.0, "Hartree–Fock": 176.6, "MP2": 173.1, "CCSD(T)": 173.8, "ZBL": 185.6, "Kr–C": 181.7, "Molière": 249.7}, {"distance_Å": 1.0, "r²SCAN": 105.9, "LDA": 103.5, "PBE0": 106.2, "ωB97M-V": 106.4, "Hartree–Fock": 108.7, "MP2": 105.6, "CCSD(T)": 106.1, "ZBL": 122.7, "Kr–C": 119.3, "Molière": 164.2}, {"distance_Å": 1.1, "r²SCAN": 66.02, "LDA": 63.81, "PBE0": 66.34, "ωB97M-V": 66.59, "Hartree–Fock": 68.95, "MP2": 65.57, "CCSD(T)": 66.2, "ZBL": 82.79, "Kr–C": 79.69, "Molière": 109.0}, {"distance_Å": 1.2, "r²SCAN": 41.55, "LDA": 39.58, "PBE0": 41.9, "ωB97M-V": 42.1, "Hartree–Fock": 44.83, "MP2": 41.15, "CCSD(T)": 41.76, "ZBL": 56.9, "Kr–C": 53.95, "Molière": 73.01}, {"distance_Å": 1.3, "r²SCAN": 26.07, "LDA": 24.28, "PBE0": 26.43, "ωB97M-V": 26.6, "Hartree–Fock": 29.46, "MP2": 25.58, "CCSD(T)": 26.32, "ZBL": 39.75, "Kr–C": 36.92, "Molière": 49.23}, {"distance_Å": 1.4, "r²SCAN": 15.96, "LDA": 14.33, "PBE0": 16.33, "ωB97M-V": 16.47, "Hartree–Fock": 19.33, "MP2": 15.49, "CCSD(T)": 16.31, "ZBL": 28.19, "Kr–C": 25.48, "Molière": 33.4}, {"distance_Å": 1.5, "r²SCAN": 9.251, "LDA": 7.783, "PBE0": 9.629, "ωB97M-V": 9.734, "Hartree–Fock": 12.53, "MP2": 8.917, "CCSD(T)": 9.647, "ZBL": 20.27, "Kr–C": 17.71, "Molière": 22.77}, {"distance_Å": 1.6, "r²SCAN": 4.801, "LDA": 3.48, "PBE0": 5.169, "ωB97M-V": 5.243, "Hartree–Fock": 7.892, "MP2": 4.609, "CCSD(T)": 5.218, "ZBL": 14.76, "Kr–C": 12.38, "Molière": 15.6}, {"distance_Å": 1.8, "r²SCAN": -0.005, "LDA": -1.065, "PBE0": 0.315, "ωB97M-V": 0.315, "Hartree–Fock": 2.56, "MP2": 0.044, "CCSD(T)": 0.412, "ZBL": 8.098, "Kr–C": 6.129, "Molière": 7.399}, {"distance_Å": 2.0, "r²SCAN": -1.877, "LDA": -2.724, "PBE0": -1.623, "ωB97M-V": -1.698, "Hartree–Fock": 0.136, "MP2": -1.697, "CCSD(T)": -1.499, "ZBL": 4.62, "Kr–C": 3.078, "Molière": 3.554}, {"distance_Å": 2.2, "r²SCAN": -2.418, "LDA": -3.094, "PBE0": -2.224, "ωB97M-V": -2.356, "Hartree–Fock": -0.841, "MP2": -2.173, "CCSD(T)": -2.087, "ZBL": 2.721, "Kr–C": 1.563, "Molière": 1.725}], "closest_approach": {"about": "The turning point of a head-on collision with that energy in the centre-of-mass frame, by interpolating each method's energies.", "values": [{"energy_eV": 1, "distance_Å": {"r²SCAN": 1.739, "LDA": 1.686, "PBE0": 1.757, "ωB97M-V": 1.758, "Hartree–Fock": 1.907, "MP2": 1.739, "CCSD(T)": 1.762, "ZBL": 2.605, "Kr–C": 2.333, "Molière": 2.352}, "formulas'_errors_in_%_of_r²SCAN's_distance": {"ZBL": 49.8, "Kr–C": 34.1, "Molière": 35.2}, "of_the_methods_but_Hartree–Fock": {"spread_in_%_of_r²SCAN's_distance": 4.4, "against_ZBL": "all stop the atoms closer together"}}, {"energy_eV": 3, "distance_Å": {"r²SCAN": 1.656, "LDA": 1.615, "PBE0": 1.669, "ωB97M-V": 1.671, "Hartree–Fock": 1.776, "MP2": 1.652, "CCSD(T)": 1.671, "ZBL": 2.162, "Kr–C": 2.008, "Molière": 2.047}, "formulas'_errors_in_%_of_r²SCAN's_distance": {"ZBL": 30.6, "Kr–C": 21.2, "Molière": 23.6}, "of_the_methods_but_Hartree–Fock": {"spread_in_%_of_r²SCAN's_distance": 3.4, "against_ZBL": "all stop the atoms closer together"}}, {"energy_eV": 10, "distance_Å": {"r²SCAN": 1.487, "LDA": 1.461, "PBE0": 1.493, "ωB97M-V": 1.495, "Hartree–Fock": 1.55, "MP2": 1.48, "CCSD(T)": 1.494, "ZBL": 1.728, "Kr–C": 1.66, "Molière": 1.719}, "formulas'_errors_in_%_of_r²SCAN's_distance": {"ZBL": 16.2, "Kr–C": 11.7, "Molière": 15.6}, "of_the_methods_but_Hartree–Fock": {"spread_in_%_of_r²SCAN's_distance": 2.3, "against_ZBL": "all stop the atoms closer together"}}, {"energy_eV": 30, "distance_Å": {"r²SCAN": 1.27, "LDA": 1.257, "PBE0": 1.273, "ωB97M-V": 1.274, "Hartree–Fock": 1.296, "MP2": 1.267, "CCSD(T)": 1.272, "ZBL": 1.382, "Kr–C": 1.356, "Molière": 1.428}, "formulas'_errors_in_%_of_r²SCAN's_distance": {"ZBL": 8.8, "Kr–C": 6.7, "Molière": 12.4}, "of_the_methods_but_Hartree–Fock": {"spread_in_%_of_r²SCAN's_distance": 1.3, "against_ZBL": "all stop the atoms closer together"}}, {"energy_eV": 100, "distance_Å": {"r²SCAN": 1.012, "LDA": 1.007, "PBE0": 1.013, "ωB97M-V": 1.013, "Hartree–Fock": 1.018, "MP2": 1.011, "CCSD(T)": 1.012, "ZBL": 1.051, "Kr–C": 1.043, "Molière": 1.121}, "formulas'_errors_in_%_of_r²SCAN's_distance": {"ZBL": 3.9, "Kr–C": 3.1, "Molière": 10.8}, "of_the_methods_but_Hartree–Fock": {"spread_in_%_of_r²SCAN's_distance": 0.6, "against_ZBL": "all stop the atoms closer together"}}, {"energy_eV": 300, "distance_Å": {"r²SCAN": 0.793, "LDA": 0.791, "PBE0": 0.793, "ωB97M-V": 0.794, "Hartree–Fock": 0.796, "MP2": 0.793, "CCSD(T)": 0.794, "ZBL": 0.791, "Kr–C": 0.787, "Molière": 0.857}, "formulas'_errors_in_%_of_r²SCAN's_distance": {"ZBL": -0.3, "Kr–C": -0.7, "Molière": 8.1}, "of_the_methods_but_Hartree–Fock": {"spread_in_%_of_r²SCAN's_distance": 0.4, "against_ZBL": "they disagree on the sign"}}, {"energy_eV": 1000, "distance_Å": {"r²SCAN": 0.556, "LDA": 0.555, "PBE0": 0.556, "ωB97M-V": 0.556, "Hartree–Fock": 0.557, "MP2": 0.556, "CCSD(T)": 0.556, "ZBL": 0.55, "Kr–C": 0.55, "Molière": 0.593}, "formulas'_errors_in_%_of_r²SCAN's_distance": {"ZBL": -1.1, "Kr–C": -1.2, "Molière": 6.6}, "of_the_methods_but_Hartree–Fock": {"spread_in_%_of_r²SCAN's_distance": 0.3, "against_ZBL": "all stop the atoms farther apart"}}, {"energy_eV": 3000, "distance_Å": {"r²SCAN": 0.3795, "LDA": 0.379, "PBE0": 0.3794, "ωB97M-V": 0.3795, "Hartree–Fock": 0.3799, "MP2": 0.3796, "CCSD(T)": 0.3796, "ZBL": 0.3743, "Kr–C": 0.3741, "Molière": 0.3884}, "formulas'_errors_in_%_of_r²SCAN's_distance": {"ZBL": -1.4, "Kr–C": -1.4, "Molière": 2.3}, "of_the_methods_but_Hartree–Fock": {"spread_in_%_of_r²SCAN's_distance": 0.2, "against_ZBL": "all stop the atoms farther apart"}}]}, "momentum_transfer_cross_section": {"about": "The classical scattering integral of 1 − cos θ over the impact area, at that energy in the centre-of-mass frame, by our own quadrature. A calculated curve counts only where it's positive, so the pair's attraction is left out. The nuclear stopping is the energy that the moving atom loses to one at rest, integrated over the impact area, and so is that area times half its loss in a head-on collision. It's for the elements' mean masses, and leaves out electronic stopping.", "values": [{"energy_eV": 100, "area_Å²": {"r²SCAN": 3.74, "LDA": 3.7, "PBE0": 3.75, "ωB97M-V": 3.75, "Hartree–Fock": 3.8, "MP2": 3.73, "CCSD(T)": 3.74, "ZBL": 4.11, "Kr–C": 4.03, "Molière": 4.59}, "formulas'_errors_in_%_of_r²SCAN's_area": {"ZBL": 9.7, "Kr–C": 7.8, "Molière": 22.8}, "nuclear_stopping": {"S on Ag": {"energy_in_the_laboratory_eV": 130, "eV_Å²": {"r²SCAN": 171.0, "ZBL": 188.0}}, "Ag on S": {"energy_in_the_laboratory_eV": 436, "eV_Å²": {"r²SCAN": 577.0, "ZBL": 633.0}}}}, {"energy_eV": 300, "area_Å²": {"r²SCAN": 2.35, "LDA": 2.33, "PBE0": 2.35, "ωB97M-V": 2.35, "Hartree–Fock": 2.36, "MP2": 2.35, "CCSD(T)": 2.35, "ZBL": 2.4, "Kr–C": 2.38, "Molière": 2.79}, "formulas'_errors_in_%_of_r²SCAN's_area": {"ZBL": 2.1, "Kr–C": 1.2, "Molière": 19.1}, "nuclear_stopping": {"S on Ag": {"energy_in_the_laboratory_eV": 389, "eV_Å²": {"r²SCAN": 323.0, "ZBL": 329.0}}, "Ag on S": {"energy_in_the_laboratory_eV": 1309, "eV_Å²": {"r²SCAN": 1090.0, "ZBL": 1110.0}}}}, {"energy_eV": 1000, "area_Å²": {"r²SCAN": 1.25, "LDA": 1.24, "PBE0": 1.25, "ωB97M-V": 1.25, "Hartree–Fock": 1.25, "MP2": 1.25, "CCSD(T)": 1.25, "ZBL": 1.21, "Kr–C": 1.21, "Molière": 1.43}, "formulas'_errors_in_%_of_r²SCAN's_area": {"ZBL": -3.1, "Kr–C": -3.4, "Molière": 14.2}, "nuclear_stopping": {"S on Ag": {"energy_in_the_laboratory_eV": 1297, "eV_Å²": {"r²SCAN": 573.0, "ZBL": 555.0}}, "Ag on S": {"energy_in_the_laboratory_eV": 4365, "eV_Å²": {"r²SCAN": 1930.0, "ZBL": 1870.0}}}}, {"energy_eV": 3000, "area_Å²": {"r²SCAN": 0.605, "LDA": 0.603, "PBE0": 0.605, "ωB97M-V": 0.605, "Hartree–Fock": 0.606, "MP2": 0.605, "CCSD(T)": 0.605, "ZBL": 0.589, "Kr–C": 0.589, "Molière": 0.663}, "formulas'_errors_in_%_of_r²SCAN's_area": {"ZBL": -2.7, "Kr–C": -2.6, "Molière": 9.6}, "nuclear_stopping": {"S on Ag": {"energy_in_the_laboratory_eV": 3892, "eV_Å²": {"r²SCAN": 832.0, "ZBL": 810.0}}, "Ag on S": {"energy_in_the_laboratory_eV": 13094, "eV_Å²": {"r²SCAN": 2800.0, "ZBL": 2720.0}}}}]}, "electronic_states": {"about": "In r²SCAN. The screening is the energy as a share of the bare nuclei's repulsion. The spin is the excess of electrons with one spin over those with the other, or 2S. Where S² is well over S(S + 1), the determinant mixes several spin states, and its spin needn't be the true ground state's. Other methods' spins are given where their lowest configuration's differs. A dipole is positive if the second atom's end is. The next configuration's energy is over the lowest's, and is given only where one that was run lies within 1 eV. It has to differ in its numbers of σ, π, δ or φ electrons, or of doubly filled orbitals.", "values": [{"distance_Å": 0.25, "screening": 0.186, "electrons": "24 σ, 28 π, 11 δ", "spin": 1, "S²": 0.75, "highest_filled_level_eV": -7.77, "dipole_D": -0.97, "next_configuration_eV": 0.1, "starts_tried": 15}, {"distance_Å": 0.3, "screening": 0.148, "electrons": "25 σ, 28 π, 10 δ", "spin": 3, "S²": 3.77, "highest_filled_level_eV": -6.66, "dipole_D": 0.1, "next_configuration_eV": 0.41, "starts_tried": 17}, {"distance_Å": 0.35, "screening": 0.12, "electrons": "26 σ, 28 π, 9 δ", "spin": 1, "S²": 0.75, "highest_filled_level_eV": -6.74, "dipole_D": -1.52, "starts_tried": 10}, {"distance_Å": 0.4, "screening": 0.0959, "electrons": "27 σ, 28 π, 8 δ", "spin": 1, "S²": 0.75, "highest_filled_level_eV": -3.57, "dipole_D": -2.1, "next_configuration_eV": 0.6, "starts_tried": 8}, {"distance_Å": 0.45, "screening": 0.0774, "electrons": "27 σ, 28 π, 8 δ", "spin": 1, "S²": 0.75, "highest_filled_level_eV": -3.44, "dipole_D": -1.77, "starts_tried": 6}, {"distance_Å": 0.5, "screening": 0.0633, "electrons": "27 σ, 28 π, 8 δ", "spin": 1, "S²": 0.75, "highest_filled_level_eV": -2.92, "dipole_D": -1.1, "starts_tried": 6}, {"distance_Å": 0.6, "screening": 0.044, "electrons": "27 σ, 28 π, 8 δ", "spin": 1, "S²": 0.75, "highest_filled_level_eV": -2.68, "dipole_D": 0.42, "starts_tried": 6}, {"distance_Å": 0.7, "screening": 0.0312, "electrons": "27 σ, 28 π, 8 δ", "spin": 1, "S²": 0.75, "highest_filled_level_eV": -4.61, "dipole_D": 0.17, "starts_tried": 5}, {"distance_Å": 0.8, "screening": 0.0214, "electrons": "27 σ, 28 π, 8 δ", "spin": 1, "S²": 0.76, "highest_filled_level_eV": -6.49, "dipole_D": 1.34, "starts_tried": 6}, {"distance_Å": 0.9, "screening": 0.0144, "electrons": "27 σ, 28 π, 8 δ", "spin": 1, "S²": 0.76, "highest_filled_level_eV": -6.4, "dipole_D": 1.5, "starts_tried": 6}, {"distance_Å": 1.0, "screening": 0.00978, "electrons": "27 σ, 28 π, 8 δ", "spin": 1, "S²": 0.76, "highest_filled_level_eV": -6.03, "dipole_D": 1.76, "next_configuration_eV": 0.28, "starts_tried": 6}, {"distance_Å": 1.1, "screening": 0.00671, "electrons": "28 σ, 27 π, 8 δ", "spin": 1, "S²": 0.76, "highest_filled_level_eV": -5.97, "dipole_D": 0.76, "next_configuration_eV": 0.23, "starts_tried": 8}, {"distance_Å": 1.2, "screening": 0.0046, "electrons": "28 σ, 27 π, 8 δ", "spin": 1, "S²": 0.76, "highest_filled_level_eV": -5.78, "dipole_D": 1.23, "next_configuration_eV": 0.55, "starts_tried": 7}, {"distance_Å": 1.3, "screening": 0.00313, "electrons": "28 σ, 27 π, 8 δ", "spin": 1, "S²": 0.76, "highest_filled_level_eV": -5.66, "dipole_D": 1.64, "next_configuration_eV": 0.73, "starts_tried": 9}, {"distance_Å": 1.4, "screening": 0.00206, "electrons": "28 σ, 27 π, 8 δ", "spin": 1, "S²": 0.76, "highest_filled_level_eV": -5.59, "dipole_D": 2.03, "next_configuration_eV": 0.85, "starts_tried": 9}, {"distance_Å": 1.5, "screening": 0.00128, "electrons": "28 σ, 27 π, 8 δ", "spin": 1, "S²": 0.76, "highest_filled_level_eV": -5.54, "dipole_D": 2.39, "next_configuration_eV": 0.92, "starts_tried": 10}, {"distance_Å": 1.6, "screening": 0.000709, "electrons": "28 σ, 27 π, 8 δ", "spin": 1, "S²": 0.76, "highest_filled_level_eV": -5.51, "dipole_D": 2.73, "next_configuration_eV": 0.98, "starts_tried": 10}, {"distance_Å": 1.8, "screening": -7.52e-07, "electrons": "28 σ, 27 π, 8 δ", "spin": 1, "S²": 0.76, "highest_filled_level_eV": -5.46, "dipole_D": 3.33, "starts_tried": 12}, {"distance_Å": 2.0, "screening": -0.000347, "electrons": "28 σ, 27 π, 8 δ", "spin": 1, "S²": 0.76, "highest_filled_level_eV": -5.43, "dipole_D": 3.77, "starts_tried": 12}, {"distance_Å": 2.2, "screening": -0.000491, "electrons": "28 σ, 27 π, 8 δ", "spin": 1, "S²": 0.76, "highest_filled_level_eV": -5.38, "dipole_D": 4.12, "starts_tried": 12}]}, "convergence_with_the_basis": [{"distance_Å": 0.4, "r²SCAN_eV": {"double_zeta": 2615.7, "triple_zeta": 2597.1, "quadruple_zeta": 2594.4}, "triple_over_quadruple_in_%": 0.1}, {"distance_Å": 0.8, "r²SCAN_eV": {"double_zeta": 293.5, "triple_zeta": 289.9, "quadruple_zeta": 289.4}, "triple_over_quadruple_in_%": 0.2}, {"distance_Å": 1.3, "r²SCAN_eV": {"double_zeta": 26.95, "triple_zeta": 26.07, "quadruple_zeta": 25.94}, "triple_over_quadruple_in_%": 0.5}, {"distance_Å": 1.6, "r²SCAN_eV": {"double_zeta": 5.094, "triple_zeta": 4.801, "quadruple_zeta": 4.767}, "triple_over_quadruple_in_%": 0.7}], "against_VASP": {"about": "How close VASP's PAW files can come. These are other runs than those above: r²SCAN without spin and with Fermi smearing of 0.3 eV, for the pair and its atoms, so that both codes treat spin and occupations alike. The values are free energies. VASP had its PBE-made files, a cubic box of 11 Å and the stated cutoff. Its error is against PySCF with all electrons, and includes those of its frozen cores, its overlapping spheres, its cutoff and its box, and that of PySCF's basis. The box's reached 3.5% in tests with Cs, at 3 eV. VASP's error is given as a percentage only where the all-electron repulsion is over 3 eV. A null is a run that didn't converge or finish, as VASP's may not where its spheres overlap far.", "values": [{"distance_Å": 0.9, "all_electrons_eV": 173.1, "VASP_eV": {"S and Ag at 400 eV": 121.9, "S and Ag_pv at 400 eV": 142.5, "S_h and Ag_sv_GW at 900 eV": 135.9}, "error_in_%": {"S and Ag at 400 eV": -29.6, "S and Ag_pv at 400 eV": -17.7, "S_h and Ag_sv_GW at 900 eV": -21.5}}, {"distance_Å": 1.0, "all_electrons_eV": 105.3, "VASP_eV": {"S and Ag at 400 eV": 83.51, "S and Ag_pv at 400 eV": 92.5, "S_h and Ag_sv_GW at 900 eV": 90.41}, "error_in_%": {"S and Ag at 400 eV": -20.7, "S and Ag_pv at 400 eV": -12.2, "S_h and Ag_sv_GW at 900 eV": -14.2}}, {"distance_Å": 1.1, "all_electrons_eV": 65.33, "VASP_eV": {"S and Ag at 400 eV": 57.69, "S and Ag_pv at 400 eV": 60.58, "S_h and Ag_sv_GW at 900 eV": 60.21}, "error_in_%": {"S and Ag at 400 eV": -11.7, "S and Ag_pv at 400 eV": -7.3, "S_h and Ag_sv_GW at 900 eV": -7.8}}, {"distance_Å": 1.2, "all_electrons_eV": 40.91, "VASP_eV": {"S and Ag at 400 eV": 39.41, "S and Ag_pv at 400 eV": 39.5, "S_h and Ag_sv_GW at 900 eV": 39.45}, "error_in_%": {"S and Ag at 400 eV": -3.7, "S and Ag_pv at 400 eV": -3.4, "S_h and Ag_sv_GW at 900 eV": -3.6}}, {"distance_Å": 1.3, "all_electrons_eV": 25.44, "VASP_eV": {"S and Ag at 400 eV": 25.84, "S and Ag_pv at 400 eV": 25.13, "S_h and Ag_sv_GW at 900 eV": 25.05}, "error_in_%": {"S and Ag at 400 eV": 1.6, "S and Ag_pv at 400 eV": -1.2, "S_h and Ag_sv_GW at 900 eV": -1.5}}, {"distance_Å": 1.4, "all_electrons_eV": 15.33, "VASP_eV": {"S and Ag at 400 eV": 15.86, "S and Ag_pv at 400 eV": 15.28, "S_h and Ag_sv_GW at 900 eV": 15.19}, "error_in_%": {"S and Ag at 400 eV": 3.5, "S and Ag_pv at 400 eV": -0.3, "S_h and Ag_sv_GW at 900 eV": -0.9}}, {"distance_Å": 1.5, "all_electrons_eV": 8.63, "VASP_eV": {"S and Ag at 400 eV": 8.889, "S and Ag_pv at 400 eV": 8.6, "S_h and Ag_sv_GW at 900 eV": 8.542}, "error_in_%": {"S and Ag at 400 eV": 3.0, "S and Ag_pv at 400 eV": -0.3, "S_h and Ag_sv_GW at 900 eV": -1.0}}, {"distance_Å": 1.6, "all_electrons_eV": 4.187, "VASP_eV": {"S and Ag at 400 eV": 4.249, "S and Ag_pv at 400 eV": 4.137, "S_h and Ag_sv_GW at 900 eV": 4.124}, "error_in_%": {"S and Ag at 400 eV": 1.5, "S and Ag_pv at 400 eV": -1.2, "S_h and Ag_sv_GW at 900 eV": -1.5}}, {"distance_Å": 1.8, "all_electrons_eV": -0.59, "VASP_eV": {"S and Ag at 400 eV": -0.64, "S and Ag_pv at 400 eV": -0.636, "S_h and Ag_sv_GW at 900 eV": -0.623}}, {"distance_Å": 2.0, "all_electrons_eV": -2.421, "VASP_eV": {"S and Ag at 400 eV": -2.457, "S and Ag_pv at 400 eV": -2.437, "S_h and Ag_sv_GW at 900 eV": -2.436}}, {"distance_Å": 2.2, "all_electrons_eV": -2.916, "VASP_eV": {"S and Ag at 400 eV": -2.926, "S and Ag_pv at 400 eV": -2.911, "S_h and Ag_sv_GW at 900 eV": -2.92}}]}, "run_times": ["a free atom's levels in PySCF, in r²SCAN and then Hartree–Fock, to choose its frozen core, 2 runs (1 atoms): 3 to 4 s each on 16 vCPUs (AMD EPYC).", "all-electron runs of a free atom in PySCF: a search of its configurations in r²SCAN, and then LDA, PBE0, ωB97M-V, Hartree–Fock, MP2 and CCSD(T), 2 runs (1 atoms): 11 to 135 s each on 16 vCPUs (AMD EPYC).", "all-electron runs of the pair at each distance in PySCF: a search of its configurations in r²SCAN, and then LDA, PBE0, ωB97M-V, Hartree–Fock, MP2 and CCSD(T) (2 atoms): 2,300 s on 32 vCPUs (AMD EPYC).", "a search of the pair's configurations, in all-electron Hartree–Fock in PySCF (2 atoms): 331 s on 16 vCPUs (AMD EPYC).", "all-electron runs of a free atom in PySCF, from each high-spin filling of its s and d orbitals: r²SCAN, LDA, PBE0, ωB97M-V, Hartree–Fock, MP2 and CCSD(T) (1 atoms): 34 s on 16 vCPUs (AMD EPYC).", "all-electron r²SCAN single points without spin in PySCF, of the pair and its atoms (2 atoms): 121 s on 16 vCPUs (AMD EPYC)."]}